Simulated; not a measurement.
{"molecule": "Fe(CO)4(CNMe)", "what": "How tetracarbonyl(methyl isocyanide)iron ionises, takes up an electron and breaks into ions, in the gas", "formula": "C6H3FeNO4", "ligands": {"CO": "carbonyl", "CNMe": "methyl isocyanide"}, "about": "Each species is calculated as one molecule in vacuum, in its lowest form found. Molecules are chosen to fill series, and some have never been made.", "series": ["The ions of M(CO)4(CNMe), in the gas", "The ions of Fe(CO)4L (L neutral), in the gas", "Ions by the loss of CO from M(CO)4(CNMe), in the gas", "Ions by the loss of CO from Fe(CO)4L (L neutral), in the gas", "Ions by the loss of CNMe from M(CO)4(CNMe), in the gas", "Ions by the loss of L from Fe(CO)4L (L neutral), in the gas"], "method": {"program": "PySCF 2.15.1, with density fitting. Our own code converges most of its orbitals, by direct minimisation, moves the atoms, and does some of its sums in a faster order.", "structures": "Relaxed in ωB97X-D3(BJ) and def2-TZVP (def2-SVP on C and H past 12 atoms), with core potentials beyond Kr, and with diffuse s and p functions for an anion. Differences of its forces gave the harmonic vibrations. Hirshfeld's charges and spins rest on spherical, spin-restricted Hartree–Fock atoms in their ground configurations, with fractional fillings.", "search": "A neutral's shapes, conformers and spins were searched with the learned potential OrbMol-v2, and then with DFT. Each ion was relaxed in its likely spins, first in def2-SVP, from the neutral's structure, from forms that the potential proposed and, with up to 8 atoms, from stretched and bent ones. It's the lowest form that any start reached, even if its bonds changed. Other isomers weren't searched for, and may lie lower.", "energies": "Differences of single points on those structures, with all electrons and scalar relativity (X2C), in x2c-TZVPPall with diffuse s, p and d functions (on H, x2c-TZVPall with a diffuse s). Each electronic state is the lowest found in ωB97X-D3(BJ), and the other methods start from it. Open shells are unrestricted, and so is a singlet where that was found to lower it. The main method is ωB97M-V, whose VV10 term is added after convergence, and B2GP-PLYP is a double hybrid. Each species has the spin that is lowest in ωB97M-V, unless all three other functionals put another lower. PBE0, and r²SCAN more so, tend to spread a hole or an extra electron too widely, which makes such ions too stable. An anion counts only if it holds its electron, in ωB97M-V and at its own structure, since the energy of one that doesn't depends on the basis.", "shared_terms": "Every method's value includes the same spin–orbit shift, from two-component X2C with Boettger's screening, in a split-valence basis, with 30% exact and 70% non-collinear Slater exchange, whose spin part is scaled where a transition metal's spin would otherwise change. In tests that scaling itself lowered a state by up to 0.14 eV (2% of an ionisation energy), and which states had it isn't recorded. The shift can also miss much of a degenerate level's lowering, which matters most in small radicals of heavy metals. Adiabatic values and thresholds are for 0 K, with the same unscaled zero-point energies. Vertical ones have none. An affinity is positive where the anion lies below the neutral.", "neutrals_whose_search_was_refined_in_PBE0-D3(BJ)_in_dft": ["Fe(CO)4(CNMe)", "Fe(CO)3(CNMe)", "CO", "Fe(CO)4", "CNMe"]}, "checks_against_measurements": ["On 24 measured vertical ionisation energies of transition metals' compounds (d⁰ and d¹⁰ halides and oxides, metallocenes and two carbonyls), ωB97M-V is off by a mean of 0.22 eV (2.3%), which passes the limit of 5% that was set beforehand, as do its trends. It had no case like this one, so this counts as unchecked.", "On 23 measured adiabatic ionisation energies of transition metals' compounds (small oxides, carbonyls, Cp compounds and three monofluorides), ωB97M-V is off by a mean of 0.22 eV (2.9%), which passes the limit of 5% that was set beforehand, as do its trends. It had no case like this one, so this counts as unchecked.", "On 36 measured adiabatic electron affinities of transition metals' compounds (mostly oxides and carbonyls, with only two halides), ωB97M-V is off by a mean of 0.20 eV (9.8%), which passes the limit of 12% that was set beforehand, as do its trends. It had no case like this one, so this counts as unchecked.", "On 14 measured vertical detachment energies (two thirds of them of metal halides' closed-shell anions), ωB97M-V is off by a mean of 0.13 eV (2.7%), but that is too few to judge. It gave no value for 1 more. Its mean signed error is -2.0%, and its largest is 0.22 eV. Its differences between related molecules are 17% off, and 5 of the 5 that are clearly not zero have the right sign. The other methods' mean errors are PBE0-D3(BJ) 11.1% on 14, r²SCAN-D4 15.0% on 14, B2GP-PLYP-D3(BJ) 5.4% on 14, CCSD(T) 1.2% on 14.", "On 16 measured thresholds of dissociative ionisation (of halomethanes, three hydrides and three carbonyls), ωB97M-V is off by a mean of 0.25 eV (2.1%), which passes the limit of 3% that was set beforehand, as do its trends. Its mean signed error is -2.1%, and its largest is 0.86 eV. Its differences between related molecules are 8% off, and 20 of the 21 that are clearly not zero have the right sign. The other methods' mean errors are PBE0-D3(BJ) 0.8% on 16, r²SCAN-D4 2.1% on 16, B2GP-PLYP-D3(BJ) 4.0% on 16, CCSD(T) 1.0% on 14.", "Vertical affinities and the other thresholds have no check of their own."], "check_of_the_search": "120 of these molecules, of up to 25 atoms, were drawn at random and calculated again from other starts, with twice the search. Of 63 main-group ones, 59 kept their ionisation energies and adiabatic affinity within 0.05 eV (about 0.5% of an ionisation energy), and in 1 a value changed by over 0.2 eV or only one search found the ion. Of 57 with a transition metal, 54 kept their ionisation energies and adiabatic affinity within 0.05 eV (about 0.5% of an ionisation energy), and in none a value changed by over 0.2 eV or only one search found the ion.", "check_in_a_second_code": "Psi4 1.11 repeated ωB97M-V's single points for 56 small molecules drawn at random, from its own first guess and with no search for the electronic state. Of 99 adiabatic ionisation energies and affinities, 88 agree within 0.02 eV (about 0.2% of an ionisation energy, or 1% of an affinity), and 9 differ by over 0.1 eV. In 8 of those Psi4's total energies are the higher, as they would be if it stopped in a higher state. The median difference is 0.3 meV. ", "doubts": ["Some of these results are doubtful; see the notes after them."], "ionisation": {"vertical_ionisation_energy": {"eV": {"ωB97M-V": 7.37, "PBE0-D3(BJ)": 7.59, "r²SCAN-D4": 7.85, "B2GP-PLYP-D3(BJ)": 9.0}, "agreement": "They agree on its sign, and span 1.63 eV (22% of ωB97M-V's).", "of_which_eV": {"spin–orbit": 0.0}}, "adiabatic_ionisation_energy": {"eV": {"ωB97M-V": 6.5, "PBE0-D3(BJ)": 6.86, "r²SCAN-D4": 7.31, "B2GP-PLYP-D3(BJ)": 8.55}, "agreement": "They agree on its sign, and span 2.05 eV (32% of ωB97M-V's).", "of_which_eV": {"zero-point": -0.02, "spin–orbit": 0.0}}, "the_ion's_relaxation_from_the_neutral's_structure_in_ωB97M-V_eV": -0.86, "the_orbital_that_is_emptied_in_ωB97M-V": {"percent_on": {"Fe 3d": 59, "C 2p": 19, "O 2p": 13}, "rms_radius_Å": 1.6, "without_that_electron_it_is_a": "doublet"}}, "attachment": {"adiabatic_electron_affinity": {"the_ion_is": "loosely held pieces", "eV": {"ωB97M-V": 0.77, "PBE0-D3(BJ)": 0.82, "r²SCAN-D4": 0.96, "B2GP-PLYP-D3(BJ)": -1.12}, "agreement": "They disagree on its sign, and span 2.08 eV (270% of ωB97M-V's).", "of_which_eV": {"zero-point": 0.1, "spin–orbit": 0.0}}, "anion's_vertical_detachment_energy": {"the_ion_is": "loosely held pieces", "eV": {"ωB97M-V": 3.05, "PBE0-D3(BJ)": 3.26, "r²SCAN-D4": 3.54, "B2GP-PLYP-D3(BJ)": 2.89}, "agreement": "They agree on its sign, and span 0.65 eV (21% of ωB97M-V's).", "of_which_eV": {"spin–orbit": 0.0}}, "the_extra_electron's_orbital_in_the_relaxed_anion_in_ωB97M-V": {"percent_on": {"Fe 3d": 51, "C 2p": 26, "O 2p": 16}, "rms_radius_Å": 1.6, "without_that_electron_it_is_a": "triplet"}, "notes": ["At the neutral's structure, Fe(CO)4(CNMe)⁻ isn't bound in these calculations, so no vertical affinity is given.", "Fe(CO)4(CNMe)⁻ has 1 stretched or broken Fe–C bond (6.45 Å). Without the long bond, its pieces are C4FeO4 (Hirshfeld charge -0.95) and C2H3N (Hirshfeld charge -0.05).", "A spectrum is unlikely to show the adiabatic value, since that form is so unlike the neutral, and a barrier may lie between them.", "In the search's def2-SVP, the lowest form with the neutral's bonds is a doublet 0.4 eV higher, which may not be a minimum.", "With its dipole of 5.7 D in ωB97M-V, the neutral may hold an electron very weakly at its own structure, farther out than these bases reach."]}, "breaking": {"a_threshold_is": "The least energy that an electron has to bring, for two parts at rest in their lowest forms. An ion can appear later than that, since no barrier or rate of breaking is calculated, and attachment happens only at the molecule's resonances, which aren't calculated either. A negative threshold means that the step gives out energy. To break a bond into neutrals or an ion pair, an electron usually has to excite the molecule first, which can take several eV more than the energy given. Only the breaks that are listed were calculated, and another, such as one within a ligand or the loss of H2 or HX, may need less.", "breaks": [{"parts": [{"species": "Fe(CO)3(CNMe)", "name": "tricarbonyl(methyl isocyanide)iron", "spins": {"Fe(CO)3(CNMe)": "triplet", "Fe(CO)3(CNMe)⁺": "doublet", "Fe(CO)3(CNMe)⁻": "doublet"}, "in_ωB97M-V_eV": {"adiabatic ionisation energy": 6.15, "adiabatic electron affinity": 1.32}}, {"species": "CO", "name": "carbon monoxide", "spins": {"CO": "singlet", "CO⁺": "doublet"}, "in_ωB97M-V_eV": {"adiabatic ionisation energy": 14.21}, "notes": ["No form of CO⁻ was found that holds its electron and lies less than 1 eV above CO, in ωB97X-D3(BJ) and without zero-point energy."]}], "thresholds": [{"bond dissociation energy at 0 K": "Fe(CO)4(CNMe) → Fe(CO)3(CNMe) + CO", "eV": {"ωB97M-V": 1.31, "PBE0-D3(BJ)": 1.6, "r²SCAN-D4": 1.9, "B2GP-PLYP-D3(BJ)": 3.79}, "agreement": "They agree on its sign, and span 2.48 eV (189% of ωB97M-V's).", "of_which_eV": {"zero-point": -0.18, "spin–orbit": 0.0}}, {"dissociative ionisation": "e⁻ + Fe(CO)4(CNMe) → Fe(CO)3(CNMe)⁺ + CO + 2 e⁻", "eV": {"ωB97M-V": 7.45, "PBE0-D3(BJ)": 8.0, "r²SCAN-D4": 8.7, "B2GP-PLYP-D3(BJ)": 9.98}, "agreement": "They agree on its sign, and span 2.53 eV (34% of ωB97M-V's).", "of_which_eV": {"zero-point": -0.11, "spin–orbit": 0.0}, "dissociation_energy_of_Fe(CO)4(CNMe)⁺_into_these_in_ωB97M-V_eV": 0.96}, {"dissociative ionisation": "e⁻ + Fe(CO)4(CNMe) → Fe(CO)3(CNMe) + CO⁺ + 2 e⁻", "eV": {"ωB97M-V": 15.52, "PBE0-D3(BJ)": 15.58, "r²SCAN-D4": 15.73, "B2GP-PLYP-D3(BJ)": 17.81}, "agreement": "They agree on its sign, and span 2.29 eV (15% of ωB97M-V's).", "of_which_eV": {"zero-point": -0.17, "spin–orbit": 0.0}, "dissociation_energy_of_Fe(CO)4(CNMe)⁺_into_these_in_ωB97M-V_eV": 9.03}, {"dissociative attachment": "e⁻ + Fe(CO)4(CNMe) → Fe(CO)3(CNMe)⁻ + CO", "eV": {"ωB97M-V": -0.01, "PBE0-D3(BJ)": -0.03, "r²SCAN-D4": -0.18, "B2GP-PLYP-D3(BJ)": 2.19}, "agreement": "They disagree on its sign, and span 2.37 eV.", "of_which_eV": {"zero-point": -0.17, "spin–orbit": 0.0}, "dissociation_energy_of_Fe(CO)4(CNMe)⁻_into_these_in_ωB97M-V_eV": 0.76}, {"ion pair": "e⁻ + Fe(CO)4(CNMe) → Fe(CO)3(CNMe)⁻ + CO⁺ + e⁻", "eV": {"ωB97M-V": 14.2, "PBE0-D3(BJ)": 13.95, "r²SCAN-D4": 13.65, "B2GP-PLYP-D3(BJ)": 16.22}, "agreement": "They agree on its sign, and span 2.57 eV (18% of ωB97M-V's).", "of_which_eV": {"zero-point": -0.16, "spin–orbit": 0.0}}]}, {"parts": [{"species": "Fe(CO)4", "name": "tetracarbonyliron", "spins": {"Fe(CO)4": "triplet", "Fe(CO)4⁺": "doublet", "Fe(CO)4⁻": "doublet"}, "in_ωB97M-V_eV": {"adiabatic ionisation energy": 6.96, "adiabatic electron affinity": 1.92}}, {"species": "CNMe", "name": "methyl isocyanide", "spins": {"CNMe": "singlet", "CNMe⁺": "doublet", "CNMe⁻": "doublet"}, "in_ωB97M-V_eV": {"adiabatic ionisation energy": 11.43, "adiabatic electron affinity, to CNMe⁻ (as loosely held pieces)": -0.23}, "notes": ["CNMe⁻ has 1 stretched or broken N–C bond (3.40 Å). Without the long bond, its pieces are CN (Hirshfeld charge -0.92) and CH3 (Hirshfeld charge -0.08).", "In the search's def2-SVP, the lowest form with the neutral's bonds is a doublet 0.9 eV higher, which may not be a minimum."]}], "thresholds": [{"bond dissociation energy at 0 K": "Fe(CO)4(CNMe) → Fe(CO)4 + CNMe", "eV": {"ωB97M-V": 1.57, "PBE0-D3(BJ)": 1.8, "r²SCAN-D4": 2.06, "B2GP-PLYP-D3(BJ)": 3.59}, "agreement": "They agree on its sign, and span 2.02 eV (129% of ωB97M-V's).", "of_which_eV": {"zero-point": -0.14, "spin–orbit": 0.0}}, {"dissociative ionisation": "e⁻ + Fe(CO)4(CNMe) → Fe(CO)4⁺ + CNMe + 2 e⁻", "eV": {"ωB97M-V": 8.53, "PBE0-D3(BJ)": 9.09, "r²SCAN-D4": 9.81, "B2GP-PLYP-D3(BJ)": 11.14}, "agreement": "They agree on its sign, and span 2.61 eV (31% of ωB97M-V's).", "of_which_eV": {"zero-point": -0.11, "spin–orbit": 0.0}, "dissociation_energy_of_Fe(CO)4(CNMe)⁺_into_these_in_ωB97M-V_eV": 2.03}, {"dissociative ionisation": "e⁻ + Fe(CO)4(CNMe) → Fe(CO)4 + CNMe⁺ + 2 e⁻", "eV": {"ωB97M-V": 13.01, "PBE0-D3(BJ)": 12.98, "r²SCAN-D4": 13.13, "B2GP-PLYP-D3(BJ)": 14.85}, "agreement": "They agree on its sign, and span 1.87 eV (14% of ωB97M-V's).", "of_which_eV": {"zero-point": -0.13, "spin–orbit": 0.0}, "dissociation_energy_of_Fe(CO)4(CNMe)⁺_into_these_in_ωB97M-V_eV": 6.51}, {"dissociative attachment": "e⁻ + Fe(CO)4(CNMe) → Fe(CO)4⁻ + CNMe", "eV": {"ωB97M-V": -0.35, "PBE0-D3(BJ)": -0.38, "r²SCAN-D4": -0.52, "B2GP-PLYP-D3(BJ)": 1.51}, "agreement": "They disagree on its sign, and span 2.03 eV (580% of ωB97M-V's).", "of_which_eV": {"zero-point": -0.12, "spin–orbit": 0.0}, "dissociation_energy_of_Fe(CO)4(CNMe)⁻_into_these_in_ωB97M-V_eV": 0.42}, {"dissociative attachment": "e⁻ + Fe(CO)4(CNMe) → Fe(CO)4 + CNMe⁻ (as loosely held pieces)", "eV": {"ωB97M-V": 1.8, "PBE0-D3(BJ)": 2.12, "r²SCAN-D4": 2.16, "B2GP-PLYP-D3(BJ)": 3.76}, "agreement": "They agree on its sign, and span 1.96 eV (109% of ωB97M-V's).", "of_which_eV": {"zero-point": -0.39, "spin–orbit": 0.0}, "dissociation_energy_of_Fe(CO)4(CNMe)⁻_into_these_in_ωB97M-V_eV": 2.58}, {"ion pair": "e⁻ + Fe(CO)4(CNMe) → Fe(CO)4⁺ + CNMe⁻ (as loosely held pieces) + e⁻", "eV": {"ωB97M-V": 8.76, "PBE0-D3(BJ)": 9.41, "r²SCAN-D4": 9.9, "B2GP-PLYP-D3(BJ)": 11.32}, "agreement": "They agree on its sign, and span 2.56 eV (29% of ωB97M-V's).", "of_which_eV": {"zero-point": -0.36, "spin–orbit": 0.0}}]}], "notes": ["In ωB97M-V the lowest dissociative ionisation here is e⁻ + Fe(CO)4(CNMe) → Fe(CO)3(CNMe)⁺ + CO + 2 e⁻, at 7.45 eV. It's the lowest in the other methods too.", "In ωB97M-V the lowest dissociative attachment here is e⁻ + Fe(CO)4(CNMe) → Fe(CO)4⁻ + CNMe, at -0.35 eV. It's the lowest in the other methods too."]}, "structures": [{"species": "Fe(CO)4(CNMe)", "spin": "singlet", "in_ωB97X-D3(BJ)": {"parts": [{"part": "Fe", "count": 1, "Hirshfeld_charge_e": -0.08}, {"part": "CO", "count": 3, "distances_Å": {"Fe–C": 1.8}, "Hirshfeld_charge_e": -0.05}, {"part": "CO", "count": 1, "distances_Å": {"Fe–C": 1.804}, "Hirshfeld_charge_e": 0.02}, {"part": "CNMe", "count": 1, "distances_Å": {"Fe–C": 1.873}, "Hirshfeld_charge_e": 0.21}], "angles_degrees": {"C–Fe–C": [89, 91, 120, 180]}, "zero_point_energy_eV": 2.255, "atoms_Å": "Fe 0.000 0.000 0.000; C -0.638 1.182 -1.199; O -1.045 1.923 -1.972; C -1.140 -0.903 1.061; O -1.867 -1.488 1.725; C 0.176 1.301 1.237; O 0.289 2.124 2.019; C 1.764 -0.349 0.072; O 2.886 -0.583 0.106; C -0.177 -1.352 -1.284; N -0.286 -2.189 -2.079; C -0.414 -3.217 -3.051; H -0.972 -2.836 -3.919; H -0.954 -4.070 -2.617; H 0.584 -3.545 -3.375"}}, {"species": "Fe(CO)4(CNMe)⁺", "spin": "doublet", "⟨S²⟩_in_ωB97M-V": 0.76, "spins_relaxed": ["doublet", "quartet"], "starts_relaxed": {"by the learned potential": 28, "by DFT": 3}, "in_ωB97X-D3(BJ)": {"parts": [{"part": "Fe", "count": 1, "Hirshfeld_charge_e": 0.06, "Hirshfeld_spin": 0.88}, {"part": "CO", "count": 2, "distances_Å": {"Fe–C": 1.884}, "Hirshfeld_charge_e": 0.16, "Hirshfeld_spin": 0.03}, {"part": "CO", "count": 1, "distances_Å": {"Fe–C": 1.922}, "Hirshfeld_charge_e": 0.13, "Hirshfeld_spin": 0.01}, {"part": "CO", "count": 1, "distances_Å": {"Fe–C": 1.872}, "Hirshfeld_charge_e": 0.15, "Hirshfeld_spin": 0.02}, {"part": "CNMe", "count": 1, "distances_Å": {"Fe–C": 1.942}, "Hirshfeld_charge_e": 0.34, "Hirshfeld_spin": 0.02}], "angles_degrees": {"C–Fe–C": [88, 90, 96, 97, 167]}, "zero_point_energy_eV": 2.23, "atoms_Å": "Fe 0.000 0.000 0.000; C -1.216 1.006 -1.028; O -1.959 1.589 -1.644; C -1.296 -0.698 1.235; O -2.060 -1.126 1.947; C 0.438 1.527 0.991; O 0.694 2.442 1.597; C 1.482 -0.906 0.729; O 2.355 -1.468 1.169; C -0.166 -1.429 -1.305; N -0.261 -2.272 -2.082; C -0.377 -3.320 -3.051; H -0.917 -2.935 -3.926; H -0.931 -4.156 -2.603; H 0.630 -3.647 -3.341"}}, {"species": "Fe(CO)4(CNMe)⁻", "spin": "doublet", "⟨S²⟩_in_ωB97M-V": 0.78, "starts_relaxed": {"by the learned potential": 25, "by DFT": 3}, "in_ωB97X-D3(BJ)": {"parts": [{"part": "Fe", "count": 1, "Hirshfeld_charge_e": -0.15, "Hirshfeld_spin": 0.82}, {"part": "CO", "count": 2, "distances_Å": {"Fe–C": 1.781}, "Hirshfeld_charge_e": -0.21, "Hirshfeld_spin": 0.06}, {"part": "CO", "count": 1, "distances_Å": {"Fe–C": 1.791}, "Hirshfeld_charge_e": -0.2, "Hirshfeld_spin": 0.06}, {"part": "CO", "count": 1, "distances_Å": {"Fe–C": 1.77}, "Hirshfeld_charge_e": -0.18, "Hirshfeld_spin": -0.01}, {"part": "CNMe", "count": 1, "distances_Å": {"Fe–C": 6.455}, "Hirshfeld_charge_e": -0.05, "Hirshfeld_spin": 0.0}], "angles_degrees": {"C–Fe–C": [66, 67, 98, 99, 117, 118, 166]}, "zero_point_energy_eV": 2.15, "atoms_Å": "Fe 0.000 0.000 0.000; C -0.726 0.955 -1.316; O -1.157 1.540 -2.225; C -0.598 -1.662 0.223; O -0.945 -2.769 0.310; C 0.612 0.872 1.439; O 1.063 1.427 2.352; C 1.545 -0.381 -0.777; O 2.545 -0.642 -1.307; C -0.642 -3.307 -5.506; N -0.521 -2.715 -4.513; C -0.374 -1.986 -3.290; H 0.691 -1.826 -3.079; H -0.823 -2.550 -2.464; H -0.872 -1.012 -3.374"}}], "notes_on_the_results": {"doubts": ["ωB97M-V lies 0.65 eV outside the other functionals' range for e⁻ + Fe(CO)4(CNMe) → Fe(CO)4⁺ + CNMe⁻ (as loosely held pieces) + e⁻ (and over 0.3 eV for the adiabatic ionisation energy and 3 more thresholds), so the main value is unsure. In smaller compounds of transition metals where it did so, CCSD(T) usually lay towards the others.", "The double hybrid lies 2.20 eV outside the other functionals' range for e⁻ + Fe(CO)4(CNMe) → Fe(CO)3(CNMe)⁻ + CO (and over 0.6 eV for the vertical ionisation energy, the adiabatic ionisation energy, the adiabatic electron affinity and 10 more thresholds). Either side may be wrong, as where one determinant describes a species badly.", "In the reference determinant of B2GP-PLYP-D3(BJ), Fe(CO)4(CNMe)⁻ is a mixture of spins (⟨S²⟩ is 1.76, against 0.75 for a pure doublet), which makes B2GP-PLYP-D3(BJ) less sure.", "The methods disagree on the spin of Fe(CO)3(CNMe): the singlet is lower in B2GP-PLYP-D3(BJ), by up to 1.66 eV. The relaxed Fe(CO)3(CNMe) is taken as the triplet in every method.", "In the reference determinant of B2GP-PLYP-D3(BJ), Fe(CO)3(CNMe) is a mixture of spins (⟨S²⟩ is 2.63, against 2.00 for a pure triplet), which makes B2GP-PLYP-D3(BJ) less sure.", "The quartet of Fe(CO)3(CNMe)⁺ lies too close to its doublet to be sure of its spin.", "In the reference determinant of B2GP-PLYP-D3(BJ), Fe(CO)3(CNMe)⁻ is a mixture of spins (⟨S²⟩ is 1.97, against 0.75 for a pure doublet), which makes B2GP-PLYP-D3(BJ) less sure.", "The methods disagree on the spin of Fe(CO)4: the singlet is lower in B2GP-PLYP-D3(BJ), by up to 1.11 eV. The relaxed Fe(CO)4 is taken as the triplet in every method.", "In the reference determinant of B2GP-PLYP-D3(BJ), Fe(CO)4 is a mixture of spins (⟨S²⟩ is 2.44, against 2.00 for a pure triplet), which makes B2GP-PLYP-D3(BJ) less sure.", "The methods disagree on the spin of Fe(CO)4⁺: the quartet is lower in ωB97M-V, by up to 0.05 eV. The relaxed Fe(CO)4⁺ is taken as the doublet in every method.", "In the reference determinant of B2GP-PLYP-D3(BJ), Fe(CO)4⁻ is a mixture of spins (⟨S²⟩ is 1.73, against 0.75 for a pure doublet), which makes B2GP-PLYP-D3(BJ) less sure.", "In the reference determinant of B2GP-PLYP-D3(BJ), Fe(CO)4(CNMe) at the anion's structure is a mixture of spins (⟨S²⟩ is 2.32, against 2.00 for a pure triplet), which makes B2GP-PLYP-D3(BJ) less sure."]}, "run_times": ["ωB97X-D3(BJ) relaxations of a neutral species, with its vibrations, and its single points in four functionals and with spin–orbit coupling, and its ions at that structure, its Hartree–Fock orbitals and its dipole in small fields, in PySCF (15 atoms): 774 s on 16 vCPUs (AMD EPYC).", "search over the ions' shapes, conformers and spins, with the learned potential OrbMol-v2, 4 runs (6 to 15 atoms): 18 to 125 s each on 4 vCPUs (AMD EPYC, Intel Xeon).", "ωB97X-D3(BJ) relaxations of a cation, with its vibrations, and its single points in four functionals and with spin–orbit coupling, in PySCF (15 atoms): 1,122 s on 16 vCPUs (AMD EPYC).", "ωB97X-D3(BJ) relaxations of an anion, with its vibrations, and its single points in four functionals and with spin–orbit coupling, in PySCF (15 atoms): 2,002 s on 16 vCPUs (AMD EPYC).", "ωB97X-D3(BJ) relaxations of a neutral species, with its vibrations, and its single points in four functionals and with spin–orbit coupling, and its ions at that structure, its Hartree–Fock orbitals and its dipole in small fields, in PySCF, 2 runs (9 to 13 atoms): 1,518 to 2,067 s each on 8 vCPUs (AMD EPYC).", "ωB97X-D3(BJ) relaxations of a cation, with its vibrations, and its single points in four functionals and with spin–orbit coupling, in PySCF, 2 runs (9 to 13 atoms): 1,218 to 1,771 s each on 8 vCPUs (AMD EPYC).", "ωB97X-D3(BJ) relaxations of an anion, with its vibrations, and its single points in four functionals and with spin–orbit coupling, in PySCF, 2 runs (9 to 13 atoms): 2,452 to 2,790 s each on 8 vCPUs (AMD EPYC).", "ωB97X-D3(BJ) relaxations of a neutral species, with its vibrations, and its single points in four functionals and with spin–orbit coupling, and its ions at that structure, its Hartree–Fock orbitals and its dipole in small fields, in PySCF, 2 runs (2 to 6 atoms): 21 to 98 s each on 4 vCPUs (AMD EPYC).", "ωB97X-D3(BJ) relaxations of a cation, with its vibrations, and its single points in four functionals and with spin–orbit coupling, in PySCF, 2 runs (2 to 6 atoms): 26 to 166 s each on 4 vCPUs (AMD EPYC).", "ωB97X-D3(BJ) relaxations of an anion, in PySCF (2 atoms): 14 s on 4 vCPUs (AMD EPYC).", "ωB97X-D3(BJ) relaxations of an anion, with its vibrations, and its single points in four functionals and with spin–orbit coupling, in PySCF (6 atoms): 338 s on 4 vCPUs (AMD EPYC)."]}